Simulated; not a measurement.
{"defect": "interstitial F", "stack": "monoclinic HfO₂(010) between TiN(001) electrodes with 3.7 more O per nm²", "series": ["Interstitial F, in a stack of monoclinic HfO₂(010) between TiN(001) electrodes with 3.7 more O per nm², by its depth", "Interstitial F inside the electrode, for monoclinic HfO₂ between electrodes, by the electrode"], "model": "The clean cell has 296 atoms and an area of 107 Å², with sides of 10.6 and 10.7 Å. It repeats the electrode and the oxide with no vacuum, so it's a shorted capacitor with two interfaces, whose outer planes of metal are 21.8 Å apart. The electrode is 5 atomic planes of rock-salt TiN(001). It's strained by +2.5% and −3.0% in the plane, to fit the oxide, which has r²SCAN's lattice. The oxide has 4 O atoms beyond its formula for each interface. From interface 1 to 2, its planes of 8 cations have 12, 16, 16, 16, 16, 16, 16 and 12 O atoms before, between and after them. The learned potential PET-MAD annealed its faces from 2200 K, with springs that kept the electrode whole and the layers from mixing. r²SCAN took the lowest of 3 such stacks, tried 14 local disturbances on it (none of the last round lowered it by over 0.06 eV), and relaxed its atoms and period. It is one model, and a real interface has many structures. ", "method": "Plane-wave PAW DFT, with waves that fade out about a cutoff of 510 eV and end at 561, a shifted 2×2×1 k-mesh and 0.2 eV of Gaussian smearing, extrapolated to none. The meta-GGA r²SCAN relaxed all the atoms. The screened hybrid HSE06, the meta-GGA LAK and the GGA PBEsol are single points on its structures. Each functional's last run had a search for lower electronic states, and a free spin unless a note says otherwise. A hybrid gives the oxide the widest gap of these, and is the least suited to the metal. The learned potential PET-MAD tried it in 14 voids of this region, and relaxed 30 more starts around the best. r²SCAN relaxed 4 of the resulting forms. Before r²SCAN's lowest form was chosen, another learned potential relaxed 64 distortions of the best so far, and r²SCAN relaxed 3 of the new forms that it gave. The lattice is the clean stack's. Every formation energy includes r²SCAN's step to a 4×4×1 mesh, which is +0.11 eV. The oxide's band edges are its bulk's in the same functional, lined up by the potential at its inner atoms. The cell is neutral, so any charge on the defect comes from the electrodes, whose Fermi level sets it. Every value is for this cell's 9.4 × 10¹³ defects per cm², with no correction to a lone defect. Inside the oxide that density favours smaller charges, lowers a positive defect's levels and raises a negative one's. No value has vibrations or temperature.", "known_errors": "Against 10 measured barriers for electrons, in stacks with stoichiometric interfaces, HSE06 was 1.34 eV off on average (42% of their size), mostly too low. That failed our check, as it did no better between like cases than predicting no change. Against 8 measured barriers for electrons, in stacks with oxidised interfaces, HSE06 was 0.80 eV off on average (25% of their size), mostly too low. That failed our check, as it did no better between like cases than predicting no change. A defect's shift of the barrier had the measured sign in 9 of 9 cases in HSE06, as a median over sites, though 7 of those medians were under 0.1 eV. No formation energy or size of a shift was checked. Where this model's barriers differ from a real gate's, a defect inside the oxide can take another charge there, and its energy differs by about its charge times that. In r²SCAN, doubling the cell's area (at one k-point) lowered the formation energies of charged defects inside the oxide by 0.07 to 0.21 eV in HfO₂ (four cases, averaging 3.5% of their mean size) and by 0.4 to 0.5 eV in SiO₂ (three, 23%). It moved two in amorphous Al₂O₃ by −0.1 and +0.7 eV, the second of which had rebuilt the small cell's glass, and two at an interface by up to 0.06 eV. A harder search, from other random starts, agreed within 0.02 eV in 22 of 23 sampled cases, and lowered one O vacancy in a glass by 1.4 eV (23%). Both used only PET-MAD. Further starts from another learned potential lowered 5 of 50 cases by over 0.1 eV, by a median of 0.4 eV (19%) and up to 4.8, and the method says whether this case had those. No search annealed, so a lower form can still be missed, above all in a glass.", "notes": ["The barrier's shift is this form's, and not the defect's in general. In r²SCAN another form, in which no atom has left its site, is 0.59 eV higher, and at this cell's density shifts it by +0.02 eV instead of −0.25."], "conventions": "A formation energy exchanges atoms with F₂ molecules. Edges and peaks count from the Fermi level, and the near atoms' places from the defect, with z rising through the oxide from interface 1 to 2. The barrier runs from the Fermi level to the oxide's conduction edge. The bands' shift fades towards a far electrode because the two are shorted. The barrier's shift follows that of the bands back to the nearer interface, and a positive one raises the electrode's effective work function.", "formation_energy_eV": {"HSE06": 1.4, "LAK": 1.64, "r²SCAN": 1.29, "PBEsol": 0.98}, "electron_barrier_of_the_clean_interface_eV": {"HSE06": 1.96, "LAK": 1.81, "r²SCAN": 1.71, "PBEsol": 1.47}, "shift_of_that_barrier_eV": {"HSE06": -0.26, "LAK": -0.26, "r²SCAN": -0.25, "PBEsol": -0.23}, "agreement_of_the_functionals": {"formation_energy": "the same sign in all, with a spread of 0.66 eV, or 50% of its mean size", "shift_of_the_barrier": "the same sign in all, with a spread of 0.03 eV, or 12% of its mean size"}, "relaxed_structure": {"r²SCAN": {"bonds_angstrom": {"F297": {"Ti71": 2.17, "Ti96": 2.25, "Ti95": 2.27, "Ti93": 2.3, "Ti92": 2.38}}, "new_bonds_between_host_atoms_angstrom": {"N89–N107": 1.33, "N89–Ti118": 1.99, "Ti119–O290": 2.31}, "broken_bonds_angstrom": {"Ti71–N89": 4.52, "N89–Ti93": 3.55, "N89–Ti95": 3.06, "N89–Ti96": 4.24, "N107–Ti119": 2.87}, "largest_move_of_a_host_atom_angstrom": {"within 5 Å": 2.37, "beyond": 0.23}, "near_atoms_angstrom": {"F297": [0.0, 0.0, 0.0], "Ti71": [0.01, 0.09, -2.17], "Ti96": [-0.3, -2.23, 0.11], "Ti95": [2.23, -0.38, 0.19], "Ti93": [-2.22, 0.59, 0.15], "Ti92": [0.34, 2.34, 0.25], "N89": [0.63, 1.4, 2.11], "N90": [-2.33, -1.57, 0.16], "N69": [-0.3, -2.01, -1.98], "N68": [2.05, -0.33, -1.95], "N60": [-2.04, 0.51, -1.95], "N59": [0.31, 2.17, -1.9], "Ti119": [-0.08, -0.23, 2.9], "N88": [2.38, 1.76, 0.17], "N117": [-0.29, -2.03, 2.15], "N108": [-2.02, 0.51, 2.14], "N83": [1.75, -2.43, 0.17]}}}, "other_minima_without_the_electronic_search": {"r²SCAN": [{"eV_higher": 0.59, "bonded_to": "four Ti"}, {"eV_higher": 0.73, "bonded_to": "four Ti"}, {"eV_higher": 0.8, "bonded_to": "four Ti"}, {"eV_higher": 0.86, "bonded_to": "four Ti"}, {"eV_higher": 0.9, "bonded_to": "four Ti"}]}, "electrons": {"HSE06": {"oxide_edges_nearest_the_defect_in_the_clean_stack_eV": {"valence": -3.72, "conduction": 1.96}, "bader_charges": {"F297": -0.89, "Ti71": 1.81, "Ti96": 1.9, "Ti95": 1.89, "Ti93": 1.93, "Ti92": 1.91}, "their_changes_from_the_clean_stack": {"Ti71": -0.02, "Ti96": -0.03, "Ti95": 0.0, "Ti93": 0.01, "Ti92": 0.0}, "spin_on_the_near_atoms_muB": 0.0, "shift_of_the_oxide's_bands_eV_by_distance_from_that_interface": {"4 Å": -0.18, "8 Å": -0.16, "11 Å": -0.09, "14 Å": -0.03, "17 Å": 0.03}}, "LAK": {"oxide_edges_nearest_the_defect_in_the_clean_stack_eV": {"valence": -2.99, "conduction": 1.81}, "bader_charges": {"F297": -0.88, "Ti71": 1.84, "Ti96": 1.92, "Ti95": 1.91, "Ti93": 1.94, "Ti92": 1.92}, "their_changes_from_the_clean_stack": {"Ti71": -0.02, "Ti96": -0.03, "Ti95": -0.01, "Ti93": 0.0, "Ti92": -0.01}, "spin_on_the_near_atoms_muB": 0.0, "shift_of_the_oxide's_bands_eV_by_distance_from_that_interface": {"4 Å": -0.18, "8 Å": -0.17, "11 Å": -0.1, "14 Å": -0.04, "17 Å": 0.01}}, "r²SCAN": {"oxide_edges_nearest_the_defect_in_the_clean_stack_eV": {"valence": -2.87, "conduction": 1.71}, "bader_charges": {"F297": -0.88, "Ti71": 1.77, "Ti96": 1.86, "Ti95": 1.85, "Ti93": 1.88, "Ti92": 1.86}, "their_changes_from_the_clean_stack": {"Ti71": -0.02, "Ti96": -0.02, "Ti95": -0.01, "Ti93": 0.0, "Ti92": 0.0}, "spin_on_the_near_atoms_muB": 0.0, "shift_of_the_oxide's_bands_eV_by_distance_from_that_interface": {"4 Å": -0.18, "8 Å": -0.16, "11 Å": -0.09, "14 Å": -0.04, "17 Å": 0.01}}, "PBEsol": {"oxide_edges_nearest_the_defect_in_the_clean_stack_eV": {"valence": -2.5, "conduction": 1.47}, "bader_charges": {"F297": -0.85, "Ti71": 1.68, "Ti96": 1.76, "Ti95": 1.75, "Ti93": 1.77, "Ti92": 1.76}, "their_changes_from_the_clean_stack": {"Ti71": -0.01, "Ti96": -0.02, "Ti95": 0.0, "Ti93": 0.01, "Ti92": 0.01}, "spin_on_the_near_atoms_muB": 0.0, "shift_of_the_oxide's_bands_eV_by_distance_from_that_interface": {"4 Å": -0.16, "8 Å": -0.15, "11 Å": -0.08, "14 Å": -0.04, "17 Å": 0.01}}}, "run_times": ["survey of an interstitial's places with the learned potential PET-MAD (297 atoms): 89 s on 16 vCPUs (AMD EPYC).", "search of the defect's forms with the learned potential PET-MAD (297 atoms): 535 s on 16 vCPUs (AMD EPYC).", "relaxation with r²SCAN, 8 runs (296 to 297 atoms): 136 to 1,510 s each on 16 vCPUs (AMD EPYC, AMD EPYC 9755, Intel Xeon 6975P-C, Intel Xeon Platinum 8488C).", "single point with r²SCAN, 4 runs (296 to 297 atoms): 256 to 2,509 s each on 32 vCPUs (AMD EPYC, Intel Xeon).", "relaxations with a learned potential, and not DFT (297 atoms): 12 s on one shared H100.", "single point with HSE06, 2 runs (296 to 297 atoms): 221 to 308 s each on one H100.", "run in the DFT code that needed a larger machine (297 atoms): 1,464 s on 60 vCPUs (Intel Xeon).", "single point with LAK, 2 runs (296 to 297 atoms): 731 to 1,006 s each on 32 vCPUs (AMD EPYC, Intel Xeon).", "single point with PBEsol, 2 runs (296 to 297 atoms): 474 to 1,273 s each on 32 vCPUs (AMD EPYC)."]}